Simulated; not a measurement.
{"formula": "Bi25GaO39", "space_group": "P1", "property": "band gap", "method": {"name": "HSE06, without phonons or spin–orbit coupling, but for the values that name the coupling", "program": "dft", "known_error": "In our tests on 56 compounds of Tl, Pb or Bi, HSE06 without spin–orbit coupling missed the measured gap by 0.5 eV on average, and was usually too wide."}, "notes": ["Whether the gap is direct is left open, since the calculated cell is nearly 2 copies of a smaller one, whose bands it folds together.", "The change that spin–orbit coupling makes to the gap is from HSE06 made self-consistent with it.", "HSE06's band edges weren't searched for again with the coupling, so its gap with that may really be narrower.", "In our tests on 16 gaps under 4 eV, HSE06 with the coupling was 0.2 eV narrower than measured on average, and it can be 1 eV narrower in an ionic crystal."], "caution": "The crystal's structure or ground state is in some doubt; see the notes after the results.", "structure": {"cell": {"a": 8.879, "b": 8.917, "c": 14.404, "alpha": 90.49, "beta": 90.35, "gamma": 109.78}, "sites": [["Bi", "1a", 0, 0, 0], ["Bi", "1a", -0.0093, 0.3274, 0.5182], ["Bi", "1a", 0.0312, 0.6745, 0.6737], ["Bi", "1a", 0.094, 0.6238, 0.9245], ["Bi", "1a", 0.1637, 0.8296, 0.1884], ["Bi", "1a", 0.2048, 0.1954, 0.3286], ["Bi", "1a", 0.2458, 0.0747, 0.5759], ["Bi", "1a", 0.2575, 0.734, 0.435], ["Bi", "1a", 0.2844, 0.4213, 0.7579], ["Bi", "1a", 0.3459, 0.0473, 0.8391], ["Bi", "1a", 0.3502, 0.3806, 0.0089], ["Bi", "1a", 0.4443, 0.594, 0.237], ["Bi", "1a", 0.4908, 0.8289, 0.6709], ["Bi", "1a", 0.4948, 0.4823, 0.5016], ["Bi", "1a", 0.5032, 0.8379, 0.0175], ["Bi", "1a", 0.5411, 0.1866, 0.167], ["Bi", "1a", 0.593, 0.1214, 0.4161], ["Bi", "1a", 0.6543, 0.3284, 0.6891], ["Bi", "1a", 0.7102, 0.6765, 0.8521], ["Bi", "1a", 0.7547, 0.257, 0.9379], ["Bi", "1a", 0.7982, 0.9295, 0.247], ["Bi", "1a", 0.8206, 0.867, 0.5095], ["Bi", "1a", 0.8438, 0.5477, 0.3373], ["Bi", "1a", 0.9154, 0.0828, 0.7451], ["Bi", "1a", 0.9961, 0.3606, 0.1574], ["Ga", "1a", 0.7668, 0.6047, 0.0902], ["O", "1a", 0.0086, 0.1058, 0.2107], ["O", "1a", 0.0166, 0.6088, 0.4567], ["O", "1a", 0.09, 0.3192, 0.0326], ["O", "1a", 0.1558, 1.0021, 0.7067], ["O", "1a", 0.1846, 0.6669, 0.7815], ["O", "1a", 0.1971, 0.1494, 0.9042], ["O", "1a", 0.211, 0.6635, 0.2725], ["O", "1a", 0.2583, 0.7239, 0.5929], ["O", "1a", 0.2652, 0.8326, 0.9738], ["O", "1a", 0.274, 0.3154, 0.5927], ["O", "1a", 0.2945, 0.357, 0.2209], ["O", "1a", 0.3094, 0.035, 0.2794], ["O", "1a", 0.3195, 0.5284, 0.4202], ["O", "1a", 0.3334, 0.5278, 0.9015], ["O", "1a", 0.3853, 0.6059, 0.0924], ["O", "1a", 0.4484, 0.2858, 0.4044], ["O", "1a", 0.4572, 0.2952, 0.7886], ["O", "1a", 0.4773, 0.9274, 0.148], ["O", "1a", 0.4813, 0.0995, 0.604], ["O", "1a", 0.4893, 0.5909, 0.7082], ["O", "1a", 0.52, 0.1123, 0.9623], ["O", "1a", 0.5749, 0.8025, 0.537], ["O", "1a", 0.652, 0.5077, 0.1947], ["O", "1a", 0.6656, 0.5053, 0.9823], ["O", "1a", 0.6897, 0.6434, 0.404], ["O", "1a", 0.688, 0.1842, 0.2799], ["O", "1a", 0.7022, 0.1613, 0.7723], ["O", "1a", 0.7578, 0.3299, 0.4711], ["O", "1a", 0.7689, 0.2241, 0.0926], ["O", "1a", 0.7829, 0.819, 0.0941], ["O", "1a", 0.7695, 0.8501, 0.7222], ["O", "1a", 0.8127, 0.5292, 0.7844], ["O", "1a", 0.8247, 0.0418, 0.919], ["O", "1a", 0.8202, 0.0214, 0.4028], ["O", "1a", 0.8837, 0.0989, 0.5922], ["O", "1a", 0.9582, 0.7959, 0.2854], ["O", "1a", 0.9575, 0.7942, 0.9038], ["O", "1a", 0.9662, 0.4203, 0.6475], ["O", "1a", 0.972, 0.5912, 0.0987]], "relaxed_in": "r²SCAN", "starting_structure": "a calculated one from the Materials Project"}, "values": {"band_gap_eV": 3.42, "gap_type": null, "least_direct_gap_eV": null, "band_gap_with_spin_orbit_eV": 3.15}, "ground_state": {"method": "r²SCAN", "program": "dft", "energy_above_hull_meV_per_atom": 3, "band_gap_eV": 2.77, "band_gap_with_spin_orbit_eV": 2.51, "magnetic_order": "none"}, "notes_on_the_results": {"notes": ["The remaining notes are on the crystal's structure and ground state.", "The ground state's band edges weren't searched for again with spin–orbit coupling, so its gap with that may be too wide."]}, "run_times": {"this_property": ["HSE06 single point with band energies, 2 runs (65 atoms): 78 s (4 k-points, bands at 2 k-points) and 2.2 min (6 k-points, bands at 6 k-points) on 32 vCPUs (AMD EPYC).", "HSE06+SOC single point with band energies (65 atoms, 4 k-points, bands at 2 k-points): 23 min on 32 vCPUs (AMD EPYC).", "Together these used 14 vCPU-hours."]}}